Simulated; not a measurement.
{"formula": "Bi2MoO6", "space_group": "P2_1/c", "property": "relaxed structure and ground state", "method": {"name": "revPBE", "program": "dft", "in_general": "The crystal is relaxed with density functional theory in a plane-wave PAW code, using revPBE, a GGA functional, with spin. DFT starts from a learned potential's guess (PET-MAD or PET-OMat) where that lies near the starting structure, and from the starting structure too where the guess goes far. A few collinear magnetic orders are tried wherever a moment survives, and the relaxation keeps the starting symmetry unless such an order lowers it. All this is at 0 K, for perfectly ordered crystals, without zero-point energy, spin–orbit coupling, a Hubbard U or long-range dispersion forces.", "caveats": ["Spin–orbit coupling, which is left out, may narrow this gap. In our tests on 266 insulators with bismuth, pooled over methods from PBE and r²SCAN to hybrids and G₀W₀, it took 0.45 eV off the gap in the median, and up to 1.7."]}, "values": {"volume_Å3_per_atom": 19.36, "density_g_per_cm3": 5.81, "formation_energy_eV_per_atom": -1.514, "band_gap_eV": 3.29, "least_direct_gap_eV": 3.34, "magnetic_order": "none"}, "structure": {"cell": {"a": 18.177, "b": 25.274, "c": 6.094, "beta": 95.07}, "sites": [["Bi", "4e", 0.0275, 0.196, -0.2315], ["Bi", "4e", 0.1213, 0.7008, 0.3789], ["Bi", "4e", 0.1205, 0.5899, 0.7275], ["Bi", "4e", 0.2727, 0.5924, 1.3005], ["Bi", "4e", 0.2104, 0.2076, 0.3975], ["Bi", "4e", 0.2657, 0.6937, 0.8968], ["Bi", "4e", 0.4249, 0.6991, 1.2951], ["Bi", "4e", 0.3614, 0.0773, 0.4692], ["Mo", "4e", 0.0428, 0.0964, 0.3268], ["Mo", "4e", 0.2284, 0.0485, -0.0765], ["Mo", "4e", 0.3747, 0.186, -0.0506], ["Mo", "4e", 0.4269, 0.5704, 0.8199], ["O", "4e", -0.0095, 0.1059, 0.5629], ["O", "4e", -0.0152, 0.2489, 0.5149], ["O", "4e", -0.0213, 0.105, 0.0886], ["O", "4e", 0.0929, 0.6755, 0.7135], ["O", "4e", 0.0827, 0.0343, 0.3251], ["O", "4e", 0.1085, 0.1504, 0.3349], ["O", "4e", 0.2068, 0.6159, 0.9926], ["O", "4e", 0.1972, 0.7468, 0.0661], ["O", "4e", 0.1953, 0.6297, 0.4991], ["O", "4e", 0.1548, 0.2382, 0.6697], ["O", "4e", 0.1954, -0.0164, -0.0237], ["O", "4e", 0.1575, 0.0885, 0.8139], ["O", "4e", 0.3089, 0.6745, 1.2478], ["O", "4e", 0.2662, 0.0787, 0.177], ["O", "4e", 0.2964, 0.0377, 0.7209], ["O", "4e", 0.2996, 0.2261, 0.0367], ["O", "4e", 0.3845, 0.7619, 0.491], ["O", "4e", 0.3851, 0.6078, 0.593], ["O", "4e", 0.3886, 0.5051, 0.8157], ["O", "4e", 0.3406, 0.1511, 0.7016], ["O", "4e", 0.4056, 0.1429, 0.1671], ["O", "4e", 0.4059, 0.602, 0.064], ["O", "4e", 0.5251, 0.5682, 0.8143], ["O", "4e", 0.4518, 0.2243, 0.8959]], "relaxed_in": "revPBE", "starting_structure": "a measured one from the Crystallography Open Database", "before_relaxation": {"space_group": "P2_1/c", "cell": {"a": 17.244, "b": 22.429, "c": 5.586, "beta": 90.49}, "sites": [["Bi", "4e", 0.0728, 0.1925, 0.0183], ["Bi", "4e", 0.0895, 0.6906, 0.0668], ["Bi", "4e", 0.0912, 0.5691, 0.4962], ["Bi", "4e", 0.2421, 0.5694, 0.9992], ["Bi", "4e", 0.2432, 0.1954, 0.4969], ["Bi", "4e", 0.2439, 0.6887, 0.563], ["Bi", "4e", 0.4067, 0.6938, 0.9903], ["Bi", "4e", 0.4111, 0.0641, 0.4994], ["Mo", "4e", 0.0837, 0.0686, 0.4985], ["Mo", "4e", 0.2672, 0.0616, 0.0025], ["Mo", "4e", 0.4161, 0.1829, 0.0125], ["Mo", "4e", 0.4179, 0.5567, 0.5033], ["O", "4e", 0.0128, 0.0942, 0.7], ["O", "4e", 0.0151, 0.2485, 0.276], ["O", "4e", 0.0359, 0.0424, 0.246], ["O", "4e", 0.0439, 0.6556, 0.411], ["O", "4e", 0.1361, 0.0092, 0.62], ["O", "4e", 0.1364, 0.134, 0.411], ["O", "4e", 0.1659, 0.6149, 0.749], ["O", "4e", 0.1684, 0.7495, 0.258], ["O", "4e", 0.172, 0.6158, 0.252], ["O", "4e", 0.1813, 0.2485, 0.748], ["O", "4e", 0.2039, 0.0088, 0.122], ["O", "4e", 0.2088, 0.1157, 0.871], ["O", "4e", 0.2982, 0.652, 0.904], ["O", "4e", 0.3129, 0.0991, 0.259], ["O", "4e", 0.3198, 0.0256, 0.76], ["O", "4e", 0.3415, 0.2281, 0.128], ["O", "4e", 0.3498, 0.7453, 0.253], ["O", "4e", 0.3515, 0.6045, 0.366], ["O", "4e", 0.3659, 0.5092, 0.709], ["O", "4e", 0.3733, 0.1375, 0.781], ["O", "4e", 0.4604, 0.1445, 0.253], ["O", "4e", 0.472, 0.5223, 0.269], ["O", "4e", 0.4753, 0.6016, 0.689], ["O", "4e", 0.4882, 0.2275, 0.883]]}}, "measured": ["The calculation began from the structure of COD 1525625 (Begue et al., Solid State Sciences, 2000)."], "notes_on_the_results": {"notes": ["Relaxed Bi₂MoO₆: space group P2_1/c, 144 atoms in the primitive cell, 19.36 Å³ per atom, 5.81 g/cm³", "Neighbours: Bi1 has 5 O (3 at 2.14 to 2.26 and 2 at 2.66 Å) [1 more O at 3.19 Å]. Bi2 and Bi6 have 5 O at 2.15 to 2.73 Å [1 more O at 3.05 to 3.09 Å]. Bi3 has 6 O at 2.22 to 2.83 Å [1 more O at 3.28 Å]. Bi4 has 6 O (3 at 2.15 to 2.22 and 3 at 2.62 to 2.93 Å) [1 more O at 3.36 Å]. Bi5 has 5 O (4 at 2.14 to 2.43 and 1 at 2.88 Å) [1 more O at 3.21 Å]. Bi7 has 5 O (3 at 2.15 to 2.19 and 2 at 2.83 to 2.87 Å) [BiO₃ trigonal pyramid; 1 more O at 3.06 Å]. Bi8 has 6 O at 2.25 to 2.65 Å. Mo1, Mo2, Mo3 and Mo4 have 4 O at 1.72 to 1.84 Å [MoO₄ tetrahedron, angles 104 to 114°]. O1 and O11 have 1 Mo at 1.79 to 1.81 Å and 2 Bi at 2.51 to 2.83 Å. O2, O7 and O9 have 3 Bi at 2.14 to 2.44 Å. O3, O6, O14, O18, O19, O20 and O23 have 1 Mo at 1.79 to 1.81 Å and 1 Bi at 2.35 to 2.62 Å (Mo–O–Bi 134 to 167°). O4 and O13 have 3 Bi at 2.19 to 2.26 Å. O5 and O12 have 1 Mo at 1.72 to 1.73 Å. O8 has 4 Bi (2 at 2.15 to 2.16 and 2 at 2.71 to 2.73 Å, the nearest two 120° apart). O10 has 3 Bi (1 at 2.14, 1 at 2.16 and 1 at 2.66 Å, the nearest two 120° apart). O15 has 1 Mo at 1.84 Å and 1 Bi at 2.25 Å (Mo–O–Bi 144°). O16 has 1 Mo at 1.82 Å and 2 Bi at 2.43 and 2.88 Å. O17 has 3 Bi (1 at 2.15, 1 at 2.17 and 1 at 2.46 Å, the nearest two 135° apart). O21 and O24 have 1 Mo at 1.76 to 1.77 Å and 1 Bi at 2.65 to 2.87 Å (Mo–O–Bi 110 to 144°). O22 has 1 Mo at 1.76 Å and 2 Bi at 2.83 and 2.93 Å. The shortest Bi–Bi distance is 3.52 Å and Bi–Mo 3.71 Å.", "DFT ends in this structure from a learned potential's guess, which lay near the starting structure.", "Formation energy: −1.514 eV per atom, from rhombohedral Bi (space group R-3m), bcc Mo (space group Im-3m) and O₂ molecules.", "Magnetism: no moments survive from a start with parallel spins.", "Band gap (revPBE): 3.29 eV, indirect, from the zone-boundary point k = (0, 0, 0.5) to a point near k = (0.25, 0, −0.25). At their nearest, the two edges' k-points lie 0.28 Å⁻¹ apart. The least direct gap is 3.34 eV, at a point near k = (0.52, 0, −0.27). Spin–orbit coupling, which is left out, may narrow this gap. In our tests on 266 insulators with bismuth, pooled over methods from PBE and r²SCAN to hybrids and G₀W₀, it took 0.45 eV off the gap in the median, and up to 1.7. Here k is in the reciprocal axes of the conventional cell."]}, "run_times": {"this_calculation": ["The learned potential PET-MAD, first guess at the structure, which DFT may not use (144 atoms): 48 s on 4 vCPUs (AMD EPYC).", "revPBE single point (144 atoms, 6 k-points, spin-polarised): 79 s on 16 vCPUs (Intel Xeon).", "revPBE relaxation, unconverged (144 atoms, 6 k-points, 30 steps): 28 min on 16 vCPUs (AMD EPYC).", "revPBE relaxation, 2 runs (144 atoms): 2.2 min (16 k-points, 2 steps) and 2.9 min (6 k-points, 11 steps) on 16 vCPUs.", "revPBE single point with band energies, 3 runs (144 atoms, 6 k-points): from 2.4 min (bands at 22 k-points) to 6.8 min (bands at 44 k-points) on 16 vCPUs (Intel Xeon), summing to 14 min.", "Together these used 13 vCPU-hours."]}}